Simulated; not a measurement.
{"formula": "Ag2VI3O11", "space_group": "Pbca", "property": "a calculation that gave no result", "of": "relaxed structure and ground state", "method": {"name": "optB88-vdW", "program": "VASP 6.6.1", "in_general": "The crystal is relaxed with density functional theory in VASP, a plane-wave PAW code, using optB88-vdW, a nonlocal van der Waals functional, with spin. DFT starts from a learned potential's guess (PET-MAD or PET-OMat) where that lies near the starting structure, and from the starting structure too where the guess goes far. A few collinear magnetic orders are tried wherever a moment survives, and the relaxation keeps the starting symmetry unless such an order lowers it. All this is at 0 K, for perfectly ordered crystals, without zero-point energy, spin–orbit coupling or a Hubbard U. VASP gives the energies, forces and stresses, and our own optimiser moves the atoms and the cell, with the stress corrected for the finite cutoff."}, "notes": ["Its times may leave out other runs that it had begun."], "structure": {"relaxed_in": null, "starting_structure": "a measured one from the Crystallography Open Database", "before_relaxation": {"space_group": "Pbca", "cell": {"a": 7.172, "b": 35.245, "c": 7.776}, "sites": [["Ag", "8c", 0.0529, 0.0834, 0.2249], ["Ag", "8c", 0.0536, 0.2385, 0.7829], ["V", "8c", 0.0485, 0.5805, 0.7778], ["I", "8c", 0.1777, 0.6847, 0.0531], ["I", "8c", 0.1871, 0.6484, 0.5332], ["I", "8c", 0.2482, 0.0076, 0.0165], ["O", "8c", 0.0179, 0.1196, 0.8801], ["O", "8c", 0.0458, 0.6867, 0.4612], ["O", "8c", 0.0545, 0.5301, 0.9022], ["O", "8c", 0.0561, 0.0369, 0.9447], ["O", "8c", 0.0747, 0.1869, 0.4173], ["O", "8c", 0.0835, 0.6055, 0.947], ["O", "8c", 0.1813, 0.6896, 0.8229], ["O", "8c", 0.202, 0.6213, 0.3351], ["O", "8c", 0.2211, 0.5312, 0.2225], ["O", "8c", 0.2207, 0.7336, 0.1053], ["O", "8c", 0.2348, 0.0738, 0.6925]]}}, "notes_on_the_results": {"notes": ["It was stopped before it finished."]}, "run_times": {"this_calculation": ["The learned potential PET-OMat, first guess at the structure, which DFT may not use (136 atoms): 37 s on 4 vCPUs (AMD EPYC).", "VASP, optB88-vdW single point, 4 runs (136 atoms, light settings): from 75 min to 3.7 h (both of those: 9 k-points, spin-polarised) on 32 vCPUs, summing to 11 h.", "The learned potential PET-OMat, finite-difference Hessian to precondition DFT's relaxation, 5 runs (136 atoms): 36 to 60 s each on 4 vCPUs (AMD EPYC), summing to 3.9 min.", "VASP, optB88-vdW relaxation, unfinished, 2 runs (136 atoms): 10 h (12 k-points) and 10 h (18 k-points) on 32 vCPUs (AMD EPYC).", "VASP, optB88-vdW relaxation, 3 runs (136 atoms): from 5.7 h (9 k-points, 3 steps) to 7.6 h (12 k-points, 4 steps) on 32 vCPUs (AMD EPYC), summing to 20 h.", "VASP, optB88-vdW single point, unfinished, 3 runs (136 atoms): from 10 h (32 k-points) to 10 h (12 k-points, spin-polarised, light settings) on 32 vCPUs (AMD EPYC), summing to 30 h.", "Together these used 2593 vCPU-hours."]}}